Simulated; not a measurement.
{"formula": "Zr3Pd4Bi4", "space_group": "I-42m", "property": "Seebeck coefficient against doping and temperature", "of": {"carriers": "holes"}, "method": {"name": "Boltzmann equation at a constant relaxation time, on HSE06's bands with spin–orbit coupling, as our own script fitted them to its levels and r²SCAN's", "program": "The DFT code and BoltzTraP2 26.3.1", "known_error": "In our tests on 16 doped crystals with gaps under 1 eV in r²SCAN, it missed 66 measured coefficients by 20 μV/K in the median, and nine in ten by under 70."}, "notes": ["BoltzTraP2 interpolated the bands from 242 k-points that symmetry leaves distinct, and misses further points near the edges by about 3 meV.", "In an intermetallic compound of a transition metal, HSE06 can make the gap far too wide.", "The undoped values hang on the gap, and the coefficient above all on the assumption that electrons and holes have the same relaxation time. At 300 K they hold only for a perfect crystal, since a real one's defects can outnumber so few carriers. At 300 K the coefficient can be tens of μV/K off, since the sums count no state over 18 kT from the Fermi level.", "Each mass is that of one parabolic band with as many holes and the same conductivity or Seebeck coefficient. Those are of the holes alone, and count the undoped crystal's own among them.", "The values without an axis are for grains of all orientations side by side.", "While one sign of carrier conducts, the coefficient depends on how the relaxation time changes with energy, and not on its length. The second set of values has scattering in proportion to the density of states, which in doped crystals missed measurements by more, nearly always falling short, and sometimes had the wrong sign.", "Doping only moves the Fermi level in the static crystal's bands, which is crude at 10²¹ per cm³. Phonon drag and polarons are left out, and whether the crystal can be so doped or so heated isn't calculated.", "The remaining notes are on the crystal's structure and ground state.", "Without spin–orbit coupling, the gap in r²SCAN of a compound of Pb, Bi or Po can be far wider than the real one, as it is in PbTe and Bi₂Te₃."], "caution": "Some of these results are doubtful; see the notes after them.", "structure": {"cell": {"a": 6.483, "c": 12.716}, "sites": [["Zr", "2a", 0, 0, 0], ["Zr", "4d", 0, 0.5, 0.25], ["Pd", "8i", 0.234, 0.234, 0.1298], ["Bi", "4c", 0, 0.5, 0], ["Bi", "4e", 0, 0, 0.2675]], "relaxed_in": "r²SCAN", "starting_structure": "a calculated one from the Open Quantum Materials Database"}, "values": {"net_doping_per_cm3": [1e+18, 1e+19, 1e+20, 1e+21], "seebeck_coefficient_microvolt_per_K": {"300 K": [546, 350, 168, 65], "600 K": [478, 456, 266, 108], "900 K": [-74, 296, 314, 135]}, "seebeck_coefficient_with_scattering_by_density_of_states_microvolt_per_K": {"300 K": [482, 287, 106, 25], "600 K": [-119, 359, 187, 50], "900 K": [-288, -141, 222, 79]}, "seebeck_coefficient_by_axis_microvolt_per_K": {"a": {"300 K": [544, 347, 163, 56], "600 K": [479, 444, 254, 96], "900 K": [-37, 307, 301, 123]}, "c": {"300 K": [576, 385, 245, 100], "600 K": [466, 541, 350, 152], "900 K": [-204, 250, 376, 178]}}, "conductivity_over_relaxation_time_1e18_per_ohm_m_s": {"300 K": [0.04, 0.4, 3.9, 29], "600 K": [0.041, 0.33, 3.2, 26], "900 K": [0.31, 0.38, 2.7, 22]}, "conductivity_over_relaxation_time_by_axis_1e18_per_ohm_m_s": {"a": {"300 K": [0.057, 0.56, 5.4, 35], "600 K": [0.054, 0.44, 4.2, 31], "900 K": [0.36, 0.47, 3.3, 26]}, "c": {"300 K": [0.0077, 0.076, 0.76, 17], "600 K": [0.015, 0.12, 1.2, 16], "900 K": [0.2, 0.21, 1.4, 15]}}, "undoped_seebeck_coefficient_microvolt_per_K": {"300 K": -320, "600 K": -155, "900 K": -126}, "undoped_seebeck_coefficient_with_scattering_by_density_of_states_microvolt_per_K": {"300 K": -864, "600 K": -439, "900 K": -290}, "undoped_seebeck_coefficient_by_axis_microvolt_per_K": {"a": {"300 K": -284, "600 K": -129, "900 K": -89}, "c": {"300 K": -618, "600 K": -300, "900 K": -255}}, "undoped_conductivity_over_relaxation_time_1e18_per_ohm_m_s": {"300 K": 5.4e-05, "600 K": 0.029, "900 K": 0.32}, "undoped_conductivity_over_relaxation_time_by_axis_1e18_per_ohm_m_s": {"a": {"300 K": 7.3e-05, "600 K": 0.037, "900 K": 0.37}, "c": {"300 K": 1.7e-05, "600 K": 0.014, "900 K": 0.22}}, "undoped_carriers_of_each_sign_per_cm3": {"300 K": 420000000000000.0, "600 K": 2.8e+17, "900 K": 3.8e+18}, "fermi_level_below_the_valence_band_top_eV": {"300 K": [-0.1, -0.04, 0.04, 0.18], "600 K": [-0.26, -0.14, -0.02, 0.16], "900 K": [-0.34, -0.27, -0.09, 0.13]}, "conductivity_mass_in_electron_masses": {"300 K": [0.7, 0.7, 0.73, 0.99], "600 K": [0.84, 0.85, 0.87, 1.1], "900 K": [1.0, 1.0, 1.0, 1.3]}, "seebeck_mass_in_electron_masses": {"300 K": [1.5, 1.5, 1.6, 2.2], "600 K": [1.8, 1.8, 1.8, 2.0], "900 K": [1.8, 1.8, 1.8, 1.8]}, "highest_power_factor_over_relaxation_time_1e10_W_per_m_K2_s": {"300 K": 13, "600 K": 33, "900 K": 44}, "doping_at_that_power_factor_per_cm3": {"300 K": 6e+20, "600 K": 5e+20, "900 K": 6e+20}, "seebeck_coefficient_at_that_power_factor_microvolt_per_K": {"300 K": 82, "600 K": 146, "900 K": 173}, "with_a_coefficient_of_at_least_100_microvolt_per_K": {"highest_power_factor_over_relaxation_time_1e10_W_per_m_K2_s": {"300 K": 12}, "doping_at_that_power_factor_per_cm3": {"300 K": 4e+20}, "seebeck_coefficient_at_that_power_factor_microvolt_per_K": {"300 K": 100}}, "gap_of_these_bands_eV": 0.54}, "ground_state": {"method": "r²SCAN", "program": "dft", "energy_above_hull_meV_per_atom": 0, "magnetic_order": "none"}, "notes_on_the_results": {"notes": ["The bands are r²SCAN's, corrected by a fit to HSE06's own levels at 47 k-points. Near the edges the fit misses a point that is left out of it by about 6 meV, on average.", "The bands have a gap of 0.54 eV, against a gap of 0.44 eV in r²SCAN with spin–orbit coupling.", "Within 0.3 eV of their top, the valence bands have maxima at the zone-boundary point k = (0.5, 0.5, 0) (2 valleys), at Γ (one valley, 0.07 eV lower) and at Γ (one valley, 0.10 eV lower). Here k is in the reciprocal axes of the conventional cell. Valleys with a barrier of under 15 meV between them count as one.", "The undoped crystal's own electrons and holes change the coefficient by 10 μV/K or more up to 10¹⁸ per cm³ at 600 K and up to 10¹⁹ at 900 K, and the second set's often at heavier doping and lower temperature too. Those values, of which some even have their sign reversed, hang on the gap, and on giving electrons and holes the same relaxation time.", "The highest power factor is sought among the dopings of 10¹⁷ to 10²¹ per cm³ that give the coefficient the carriers' own sign, and leave the Fermi level within 0.5 eV of the gap. At 300 K its coefficient is under 100 μV/K in size, so the carriers' own conduction of heat would leave a poor thermoelectric."]}, "run_times": {"this_property": ["r²SCAN+SOC single point with band energies, 9 runs (11 atoms, 75 k-points): from 14 s (bands at 5 k-points) to 48 s (bands at 57 k-points) on 16 vCPUs (AMD EPYC), summing to 4.7 min.", "Gaussian-process model of a hybrid's correction to the bands, 4 runs: 2 to 4 s each on 4 vCPUs (AMD EPYC), summing to 11 s.", "HSE06+SOC single point with band energies, 4 runs (11 atoms, 16 k-points, light settings): from 2.8 min (bands at 9 k-points) to 3.8 min (bands at 12 k-points) on 16 vCPUs (AMD EPYC), summing to 13 min.", "BoltzTraP2, band interpolation and Boltzmann transport (11 atoms, 18 bands, 242 irreducible k-points): 16 s on 4 vCPUs (AMD EPYC).", "BoltzTraP2, band interpolation and search for valleys (11 atoms, 18 bands, 242 irreducible k-points): 14 s on 4 vCPUs (AMD EPYC).", "Together these used 4.7 vCPU-hours."]}}